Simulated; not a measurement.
{"formula": "CoAs2", "space_group": "Pnnm", "property": "Seebeck coefficient against doping and temperature", "of": {"carriers": "holes"}, "method": {"name": "Boltzmann equation at a constant relaxation time, on HSE06's bands with spin–orbit coupling, as our own script fitted them to its levels and r²SCAN's", "program": "The DFT code and BoltzTraP2 26.3.1", "known_error": "In our tests on five undoped semimetals at 300 K, it had the wrong sign in two, and missed the measured coefficients by 8 to 79 μV/K, while it gave another, Fe₂VAl, a false gap of about 1 eV. In later tests with the DFT code on ScAs and WSi₂, whose bands overlap by over 1 eV, it had the right signs, and missed their small coefficients by up to 7 μV/K. Our only test on a doped crystal whose bands overlap by over 0.1 eV in r²SCAN was Cu₃SbSe₄, which is really a semiconductor, and there it missed measured coefficients by up to 370 μV/K."}, "notes": ["Each mass is that of one parabolic band with as many holes and the same conductivity or Seebeck coefficient. Those are of the holes alone, and count the undoped crystal's own among them. The Seebeck mass is null where no such band was found.", "The values without an axis are for grains of all orientations side by side.", "While one sign of carrier conducts, the coefficient depends on how the relaxation time changes with energy, and not on its length. The second set of values has scattering in proportion to the density of states, which in doped crystals missed measurements by more, nearly always falling short, and sometimes had the wrong sign. Among undoped semimetals it had the measured sign in CoSi, NbP, NbAs, TaAs and ScAs, but on r²SCAN's bands not in Fe₂VAl.", "Doping only moves the Fermi level in the static crystal's bands, which is crude at 10²¹ per cm³. Phonon drag and polarons are left out, and whether the crystal can be so doped or so heated isn't calculated.", "The remaining notes are on the crystal's structure and ground state.", "A measured crystal that otherwise matches it is reported with a distortion to a lower symmetry, which the calculated one lacks.", "A real form can lie above another if it is made at high pressure or temperature. DFT can also misrank two forms, as r²SCAN puts rutile above anatase, and hcp Co above bcc.", "r²SCAN puts the magnetic metals Cr, Fe and Co too low in energy beside many of their compounds, so one that has been made can seem unstable, most of all where that element is among its competing phases."], "caution": "Some of these results are doubtful; see the notes after them.", "structure": {"cell": {"a": 5.068, "b": 5.857, "c": 3.103}, "sites": [["Co", "2a", 0, 0, 0], ["As", "4g", 0.1874, 0.3655, 0]], "relaxed_in": "r²SCAN", "starting_structure": "a calculated one from the Materials Project"}, "values": {"net_doping_per_cm3": [1e+18, 1e+19, 1e+20, 1e+21], "seebeck_coefficient_microvolt_per_K": {"300 K": [-2, -2, -2, 1], "600 K": [-3, -3, -2, 0], "900 K": [-4, -4, -4, -1]}, "seebeck_coefficient_with_scattering_by_density_of_states_microvolt_per_K": {"300 K": [-20, -20, -20, -26], "600 K": [-31, -31, -32, -40], "900 K": [-37, -37, -38, -47]}, "seebeck_coefficient_by_axis_microvolt_per_K": {"a": {"300 K": [4, 4, 5, 13], "600 K": [10, 10, 11, 20], "900 K": [13, 13, 14, 23]}, "b": {"300 K": [1, 1, 2, 5], "600 K": [2, 2, 3, 6], "900 K": [-2, -2, -1, 3]}, "c": {"300 K": [-3, -3, -3, -3], "600 K": [-6, -6, -6, -5], "900 K": [-9, -9, -9, -8]}}, "conductivity_over_relaxation_time_1e18_per_ohm_m_s": {"300 K": [330, 330, 330, 330], "600 K": [330, 330, 330, 330], "900 K": [340, 340, 340, 330]}, "conductivity_over_relaxation_time_by_axis_1e18_per_ohm_m_s": {"a": {"300 K": [150, 150, 150, 160], "600 K": [150, 150, 150, 170], "900 K": [160, 160, 160, 170]}, "b": {"300 K": [120, 120, 120, 120], "600 K": [120, 120, 120, 120], "900 K": [120, 120, 120, 120]}, "c": {"300 K": [720, 720, 720, 700], "600 K": [730, 730, 720, 700], "900 K": [730, 730, 730, 710]}}, "undoped_seebeck_coefficient_microvolt_per_K": {"300 K": -2, "600 K": -3, "900 K": -4}, "undoped_seebeck_coefficient_with_scattering_by_density_of_states_microvolt_per_K": {"300 K": -20, "600 K": -31, "900 K": -37}, "undoped_seebeck_coefficient_by_axis_microvolt_per_K": {"a": {"300 K": 4, "600 K": 10, "900 K": 13}, "b": {"300 K": 1, "600 K": 2, "900 K": -2}, "c": {"300 K": -3, "600 K": -6, "900 K": -9}}, "undoped_conductivity_over_relaxation_time_1e18_per_ohm_m_s": {"300 K": 330, "600 K": 330, "900 K": 340}, "undoped_conductivity_over_relaxation_time_by_axis_1e18_per_ohm_m_s": {"a": {"300 K": 150, "600 K": 150, "900 K": 160}, "b": {"300 K": 120, "600 K": 120, "900 K": 120}, "c": {"300 K": 720, "600 K": 730, "900 K": 730}}, "undoped_carriers_of_each_sign_per_cm3": {"300 K": 8.9e+21, "600 K": 8.9e+21, "900 K": 9e+21}, "fermi_level_below_the_valence_band_top_eV": {"300 K": [3.25, 3.25, 3.26, 3.33], "600 K": [3.24, 3.24, 3.25, 3.32], "900 K": [3.23, 3.23, 3.23, 3.3]}, "conductivity_mass_in_electron_masses": {"300 K": [1.4, 1.4, 1.4, 1.5], "600 K": [1.4, 1.4, 1.4, 1.5], "900 K": [1.4, 1.4, 1.4, 1.4]}, "seebeck_mass_in_electron_masses": {"300 K": [null, null, null, null], "600 K": [null, null, null, 0.49], "900 K": [null, null, null, 0.38]}, "highest_power_factor_over_relaxation_time_1e10_W_per_m_K2_s": {"300 K": 0.012, "600 K": 0.0016}, "doping_at_that_power_factor_per_cm3": {"300 K": 1e+21, "600 K": 1e+21}, "seebeck_coefficient_at_that_power_factor_microvolt_per_K": {"300 K": 1, "600 K": 0}, "overlap_of_these_bands_eV": 4.44}, "ground_state": {"method": "r²SCAN", "program": "dft", "energy_above_hull_meV_per_atom": 20, "magnetic_order": "none"}, "notes_on_the_results": {"notes": ["The bands are r²SCAN's, corrected by a fit to HSE06's own levels at 76 k-points. Near the edges the fit misses a point that is left out of it by about 17 meV, on average.", "The bands have an overlap of 4.44 eV, against an overlap of 3.07 eV in r²SCAN with spin–orbit coupling. A narrow gap or an overlap can change much with the method, and these results with it. HSE06 was made self-consistent on a thin k-mesh, which can widen a narrow gap by about 0.05 eV.", "Within 0.3 eV of their top, the valence bands have maxima at a point near k = (0.5, 0.15, 0) (2 valleys). Here k is in the reciprocal axes of the conventional cell. Valleys with a barrier of under 15 meV between them count as one.", "BoltzTraP2 interpolated the bands from 743 k-points that symmetry leaves distinct, and misses further points in and around the overlap by about 8 meV.", "If the real crystal has a gap, even HSE06 may leave it too narrow or closed, since the structure was relaxed without one, which can move the bonds that set it.", "The undoped crystal's own electrons and holes change the coefficient by 10 μV/K or more up to 10²¹ per cm³ at 300 K, up to 10²¹ at 600 K and up to 10²¹ at 900 K, and the second set's often at heavier doping and lower temperature too. Those values, of which some even have their sign reversed, hang on the overlap, and on giving electrons and holes the same relaxation time.", "The undoped values hang on the overlap, and the coefficient above all on the assumption that electrons and holes have the same relaxation time.", "The highest power factor is sought among the dopings of 10¹⁷ to 10²¹ per cm³ that give the coefficient the carriers' own sign, and leave the Fermi level within 0.5 eV of the overlap. At 300 and 600 K it is still rising at one of those limits. At 900 K there is no such doping. At 300 and 600 K its coefficient is under 100 μV/K in size, so the carriers' own conduction of heat would leave a poor thermoelectric.", "The remaining notes are on the crystal's structure and ground state.", "The crystal lies 20 meV per atom above another structure of this formula, a measured one (COD 9009908) in space group P2_1/c."]}, "run_times": {"this_property": ["r²SCAN+SOC single point with band energies, 11 runs (6 atoms, 540 k-points): from 14 s (bands at 16 k-points) to 24 s (bands at 137 k-points) on 16 vCPUs (AMD EPYC), summing to 3.5 min.", "Gaussian-process model of a hybrid's correction to the bands, 5 runs: 1 to 2 s each on 4 vCPUs (AMD EPYC), summing to 6 s.", "HSE06+SOC single point with band energies, 4 runs (6 atoms, 54 k-points, light settings): from 39 s (bands at 18 k-points) to 42 s (bands at 14 k-points) on 16 vCPUs (AMD EPYC), summing to 2.7 min.", "BoltzTraP2, band interpolation and Boltzmann transport (6 atoms, 17 bands, 743 irreducible k-points): 52 s on 4 vCPUs (AMD EPYC).", "BoltzTraP2, band interpolation and search for valleys (6 atoms, 17 bands, 743 irreducible k-points): 33 s on 4 vCPUs (AMD EPYC).", "Together these used 1.7 vCPU-hours."]}}